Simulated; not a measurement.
{"formula": "AgVTe4", "space_group": "C2/m", "property": "magnetic ground state among collinear orders", "method": {"name": "r²SCAN+rVV10", "program": "dft", "known_error": "On metals of V to Ni other than oxides and halides in our tests, it told rightly whether a magnet has a net moment or is an antiferromagnet in 82 of 96, made strong magnets' net moments 14% too large on average, and gave moments to 13 of 22 that have no magnetic order. Its competing phases and elements may have used any of our builds. Put on one zero, their energies agreed within 0.13 meV per atom in nine of ten, but about one magnetic run in fifty ended in another state."}, "notes": ["The moments are spins alone, and a site's is that within a sphere whose radius is about 0.4 of its atom's shortest bond.", "A label such as Te1 counts that element's sites, in the structure's order.", "The values with spin–orbit coupling rest on a further run, with no atom moved and the spins started along c. All the others leave it out.", "Plain r²SCAN's moments in the antiferromagnetic metals that we tested were about right where the measured ones are large, but 1 to 2 μB too high where those are about 2 μB or less. Plain r²SCAN also gives moments, small or large, to many metals that have no magnetic order."], "caution": "Some of these results are doubtful; see the notes after them.", "structure": {"cell": {"a": 13.396, "b": 3.907, "c": 7.731, "beta": 125.1}, "sites": [["Ag", "2a", 0, 0, 0], ["V", "2d", 0, 0.5, 0.5], ["Te", "4i", 0.116, 0, 0.8068], ["Te", "4i", 0.3476, 0, 0.6291]], "relaxed_in": "r²SCAN+rVV10", "starting_structure": "a calculated one from the Alexandria database"}, "values": {"magnetic_order": "antiferromagnetic", "kind_of_order_is_decided_in_this_method": true, "net_moment_μB_per_formula_unit": 0.0, "site_moments_μB": {"V": [1.93, -1.93], "Te1": [0.1, -0.1], "Te2": [0.05, -0.05]}, "with_spin_orbit": {"sizes_of_spin_moments_μB": {"V": 1.96}}, "without_it_on_the_same_k_points": {"sizes_of_spin_moments_μB": {"V": 1.95}}, "list_of_orders": [{"order": "the ground state's order (spins opposed in none of the V–V pairs at 3.91 Å, all at 6.98 Å and none at 6.99 Å)", "energy_meV_per_magnetic_atom": -20}, {"order": "spins opposed in all of the V–V pairs at 3.91 Å, half at 6.98 Å and half at 6.99 Å", "energy_meV_per_magnetic_atom": -11.1}, {"order": "spins opposed in none of the V–V pairs at 3.91 Å, all at 6.98 Å and all at 6.99 Å", "energy_meV_per_magnetic_atom": -4.4}, {"order": "parallel spins", "energy_meV_per_magnetic_atom": 0}]}, "ground_state": {"method": "r²SCAN+rVV10", "program": "dft", "energy_above_hull_meV_per_atom": 82}, "notes_on_the_results": {"notes": ["By their coarse meshes of k-points, the list's energies can be several meV off.", "Spins are parallel out to 3.91 Å, and opposed in all of the V–V pairs at 6.98 Å and in none at 6.99 Å.", "This is the lowest state found from six collinear starts. The list's distances and energies, per V, are from rougher runs with fewer k-points, on the structure relaxed from parallel spins. With the full k-points, and relaxed only where that promised a gain, this state lies 18.8 meV per V below parallel spins. Relaxing this order promised next to no gain, so its structure is the one to which the parallel start relaxed. The list leaves out further states, from +3.7 up."]}}